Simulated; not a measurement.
{"formula": "Ba2AcNbO6", "space_group": "R-3", "property": "relaxed structure and formation energy", "method": {"name": "r²SCAN", "program": "dft", "known_error": "On oxides and halides in our tests, it missed measured formation enthalpies by 0.07 eV per atom and volumes by 1% on average."}, "notes": ["A learned potential took the relaxation's first steps, and DFT finished it. No distortion of lower symmetry was looked for, except any that an order of spins or orbitals brings, so the crystal may be unstable against one.", "The values with spin–orbit coupling rest on a further run, with no atom moved. All the others leave it out.", "The hull is built from a list of measured and predicted phases of these elements, in the same method. Most of those were relaxed by a learned potential and then loosely by DFT, which in a few left the potential's cell as it was.", "In our tests the cohesive energies of 22 transition metals missed by 0.4 eV per atom on average, and a compound carries its elements' errors in proportion.", "Through its 9 O, Ba shares faces with 1 Ac and 1 Nb, edges with 6 Ba, 3 Ac and 3 Nb, and corners with 6 Ba. Through its 6 O, Ac shares faces with 2 Ba, edges with 6 Ba, and corners with 6 Nb. Through its 6 O, Nb shares faces with 2 Ba, edges with 6 Ba, and corners with 6 Ac.", "The formation energy is relative to bcc Ba, fcc Ac, bcc Nb and O₂ molecules.", "Actinium has no stable isotope, so this crystal is radioactive.", "In a wide-gap oxide of Ti, V, Nb, Ta, Mo or W, the gap in r²SCAN is typically 0 to 15% below the measured edge of absorption, by our tests.", "With spin–orbit coupling a gap in r²SCAN is usually too narrow, so it needn't be nearer the real one than the gap without."], "structure": {"cell": {"a": 6.256, "c": 14.855}, "sites": [["Ba", "6c", 0, 0, 0.2554], ["Ac", "3a", 0, 0, 0], ["Nb", "3b", 0, 0, 0.5], ["O", "18f", 0.0425, 0.4485, 0.2447]], "relaxed_in": "r²SCAN", "before_relaxation": {"source": "a guess, made by putting other elements into another crystal's structure, and relaxing or resizing it with learned potentials", "space_group": "R-3", "cell": {"a": 6.234, "c": 14.887}, "sites": [["Ba", "6c", 0, 0, 0.2539], ["Ac", "3a", 0, 0, 0], ["Nb", "3b", 0, 0, 0.5], ["O", "18f", 0.0399, 0.4523, 0.2445]]}}, "values": {"formation_energy_eV_per_atom": -3.244, "energy_above_hull_meV_per_atom": 15, "cohesive_energy_eV_per_atom": 6.35, "band_gap_eV": 3.73, "gap_is_direct": false, "least_direct_gap_eV": 3.82, "density_g_per_cm3": 6.83, "volume_Å3_per_atom": 16.78, "magnetic_order": "none", "formation_energy_with_spin_orbit_eV_per_atom": -3.245, "band_gap_with_spin_orbit_eV": 3.61, "least_direct_gap_with_spin_orbit_eV": 3.64, "dimensions_of_bonding": 3, "is_polar": false, "nearest_neighbours_Å": {"Nb–O": 2.01, "Ac–O": 2.47, "Ba–O": 2.69}, "neighbours": {"Ba": "9 O (3 at 2.69, 3 at 2.97 and 3 at 3.24 Å) [3 more O at 3.59 Å]", "Ac": "6 O at 2.47 Å [AcO₆ octahedron, angles 86 to 94°]", "Nb": "6 O at 2.01 Å [NbO₆ octahedron]", "O": "1 Nb at 2.01 Å, 1 Ac at 2.47 Å and 3 Ba (1 at 2.69, 1 at 2.97 and 1 at 3.24 Å)"}, "shortest_distances_of_other_pairs_Å": {"Ba–Nb": 3.63, "Ba–Ac": 3.79}, "lowest_mixture_of_other_formulas": [{"formula": "Ba4Nb2O9", "space_group": "P6_3/m", "share_of_atoms": 0.75, "formation_energy_eV_per_atom": -3.145, "structure_is_from": "the Materials Project"}, {"formula": "Ac2O3", "space_group": "P-3m1", "share_of_atoms": 0.25, "formation_energy_eV_per_atom": -3.6, "structure_is_from": "the Materials Project"}], "energy_above_that_mixture_meV_per_atom": 15}, "notes_on_the_results": {"notes": ["Another structure of this formula, one built by analogy with a form of Ba₂PrNbO₆, in space group P2_1/c, lies 2 meV per atom below the crystal, which counts as a tie, and has nearly the same volume.", "The relaxed crystal is itself among the listed phases, one built by analogy with a form of Ba₂PrNbO₆.", "No moments survive from a start with parallel spins.", "The band gap is indirect, from a point near k = (0.23, 0.3, 1.17) to the zone-boundary point k = (0, 0.5, 1). At their nearest, the two edges' k-points lie 0.26 Å⁻¹ apart. The least direct gap lies at the zone-boundary point k = (0, 0.5, 1). Here k is in the reciprocal axes of the conventional cell."]}, "run_times": {"relaxation_and_ground_state": ["The learned potential PET-MAD, first guess at the structure, which DFT may not use (10 atoms): 16 s on 4 vCPUs (AMD EPYC).", "r²SCAN single point, 3 runs (10 atoms): from 7 s (50 k-points) to 27 s (4×4×4 k-mesh, spin-polarised) on 4 vCPUs (Intel Xeon), summing to 49 s.", "r²SCAN relaxation (10 atoms, 4×4×4 k-mesh, 6 steps): 46 s on 4 vCPUs (Intel Xeon).", "r²SCAN single point with band energies, 3 runs (10 atoms, 4×4×4 k-mesh): from 12 s (bands at 38 k-points) to 19 s (bands at 81 k-points) on 4 vCPUs (Intel Xeon), summing to 45 s.", "r²SCAN+SOC single point with band energies, 2 runs (10 atoms, 50 k-points): 11 s (bands at 10 k-points) and 67 s (with a search for the band edges over many further k-points) on 16 vCPUs (AMD EPYC).", "Together these used 31 vCPU-minutes."]}}